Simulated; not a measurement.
{"formula": "CaMgAg2Ga2", "space_group": "P-3m1", "property": "electric field gradients and quadrupole couplings", "method": {"name": "r²SCAN", "program": "dft", "known_error": "In our tests on 74 crystals, 83 quadrupole couplings of various elements lay typically 10% from the measured ones, and within 25% four times in five, though small ones can be far off."}, "notes": ["The gradients are for atoms at rest. Vzz is the tensor's principal value of largest size. A coupling is the size of eQVzz/h, for the isotope's tabulated quadrupole moment Q (Stone, IAEA, INDC(NDS)-0833, 2021)."], "caution": "Some of these results are doubtful; see the notes after them.", "structure": {"cell": {"a": 4.472, "c": 7.107}, "sites": [["Ca", "1a", 0, 0, 0], ["Mg", "1b", 0, 0, 0.5], ["Ag", "2d", "1/3", "2/3", 0.3123], ["Ga", "2d", "1/3", "2/3", 0.7217]], "relaxed_in": "r²SCAN", "starting_structure": "a calculated one from the Alexandria database"}, "values": {"sites": {"Ca": {"Vzz_1e21_V_per_m2": -0.95, "asymmetry": 0.0, "isotope": "43Ca", "quadrupole_coupling_size_MHz": 0.936, "highest_NQR_line_MHz": 0.201}, "Mg": {"Vzz_1e21_V_per_m2": 0.54, "asymmetry": 0.0, "isotope": "25Mg", "quadrupole_coupling_size_MHz": 2.6, "highest_NQR_line_MHz": 0.781}, "Ag": {"Vzz_1e21_V_per_m2": 5.5, "asymmetry": 0.0}, "Ga": {"Vzz_1e21_V_per_m2": 7.53, "asymmetry": 0.0, "Vzz_axis": "along c", "isotope": "69Ga", "quadrupole_coupling_size_MHz": 31.1, "highest_NQR_line_MHz": 15.6}}}, "ground_state": {"method": "r²SCAN", "program": "dft", "energy_above_hull_meV_per_atom": 68, "magnetic_order": "none"}, "notes_on_the_results": {"notes": ["By Löwdin's projections, Ga's p orbital along the axis of Vzz holds 0.87 electrons, and the two across it 1.02 each on average. These counts move charge from anions to cations, so they compare only between sites with like neighbours, and to about 0.03 electron. In our tests an imbalance of under 0.2 electron followed the gradient poorly.", "At Ca, Mg and Ag, a coarser mesh of k-points may change the gradient by up to a quarter, or by 0.04 × 10²¹ V/m² where it is small."]}, "run_times": {"this_property": ["r²SCAN single point with electric field gradients (6 atoms, 3,600 k-points): 12 s on 16 vCPUs (AMD EPYC).", "r²SCAN single point with electric field gradients (6 atoms, 1,764 k-points): 15 s on 4 vCPUs (AMD EPYC).", "r²SCAN single point (6 atoms, 847 k-points): 18 s on 4 vCPUs (AMD EPYC).", "Together these used 5.4 vCPU-minutes."]}}